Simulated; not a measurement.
{"formula": "RhAl2", "space_group": "I4/mmm", "property": "orbital make-up of the electronic states", "method": {"name": "r²SCAN, with Löwdin's projections of the states", "program": "our DFT code", "known_error": "In our tests on 61 crystals, our DFT code and VASP agreed within 0.05 eV on a centre and 1 point on a share nine times in ten, but another choice of orbitals often changes a share by 10 to 60% of itself, and typically moves a centre by 0.1 eV, or by 0.3 for an early metal's d and 0.7 for a metal's p."}, "notes": ["Our DFT code projects the states on free atoms' orbitals, made orthogonal by Löwdin's method, and our own script averages over energy, so counts and shares are approximate.", "A shell's centre is the mean energy of the middle 80% of its filled states, over all its element's atoms, and its marks are the means around their 10% and 90% points. Its count includes its share of the bonds, so a formally empty shell has one too.", "Energies are from the Fermi level, and states are counted down to −12 eV, or −17 for Al 3p. A shell may have gaps between its marks, so its centre is a mean and needn't be a level. Weight in a distant band can pull a mark far out, and the centre too.", "Densities of states are of both spins, and are converged to about 5%, except beside narrow peaks and in dips. Those at the Fermi level are averaged over about 0.1 eV, so beside a steep edge they take in its tail.", "The rest of the states lies in shells that aren't named, such as most elements' outer s, or in no orbital, as between the atoms. Most metals' empty p shells aren't projected on, so their neighbours' counts and shares take in part of that weight."], "caution": "The crystal's structure or ground state is in some doubt; see the notes after the results.", "structure": {"cell": {"a": 3.174, "c": 8.311}, "sites": [["Rh", "2a", 0, 0, 0], ["Al", "4e", 0, 0, 0.3404]], "relaxed_in": "r²SCAN", "starting_structure": "a calculated one from the Alexandria database"}, "values": {"filled_shells": {"Rh 4d": {"electrons_per_atom": 8.5, "centre_eV": -3.31, "lower_mark_eV": -5.5, "upper_mark_eV": -1.3}, "Al 3p": {"electrons_per_atom": 2.1, "centre_eV": -4.47, "lower_mark_eV": -8.5, "upper_mark_eV": -1.1}}, "states_at_the_fermi_level_per_eV_per_atom": 0.26, "mean_states_per_eV_per_atom_in_ranges_from_the_fermi_level": {"−1.5 to 0 eV": 0.37, "−0.3 to 0 eV": 0.33, "0 to 0.3 eV": 0.23, "0 to 1.5 eV": 0.2}, "shares_at_the_fermi_level_percent": {"Rh 4d": 56, "Al 3p": 36, "the rest": 8}, "states_at_the_fermi_level_per_eV_per_atom_of_its_element": {"Rh 4d": 0.44, "Al 3p": 0.14}}, "ground_state": {"method": "r²SCAN", "program": "our DFT code", "energy_above_hull_meV_per_atom": 43, "magnetic_order": "none"}, "notes_on_the_results": {"notes": ["Within 1.5 eV of the Fermi level the density of states, per eV and atom and averaged over about 0.1 eV, is highest (0.65) at −0.50 eV. It stays above half of that from −0.78 to −0.18 eV. Within 1.5 eV of the Fermi level it is lowest (0.17) at +0.60 eV.", "The remaining notes are on the crystal's structure and ground state.", "Another structure of this formula, one from Alexandria in space group Fd-3m, lies 10 meV per atom below the crystal."]}, "run_times": {"this_property": ["Our DFT code, r²SCAN single point with density of states (3 atoms, 12×12×12 k-mesh, 22×22×22 k-mesh for the density of states): 11 s on 4 vCPUs (AMD EPYC)."]}}